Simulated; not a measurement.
{"material": "WGe₂ on BP(001)", "family": "semiconductors under one contact", "design": {"semiconductor": "BP", "face": "(001)", "contact": "WGe2"}, "name": "WGe₂ on BP(001)", "semiconductor": "BP", "semiconductor_face": "(001)", "contact": "WGe2", "contact_structure": "MoSi₂ type", "contact_space_group": "I4/mmm", "spin": "none, so any magnetic order is left out", "terminating_element": null, "segregated_element": null, "method": "Periodic cells of alternating semiconductor and contact, each with two interfaces and its own orientation of the contact, which takes the strain. The learned potential PET-MAD chose each cell's endings and arrangement. Our DFT code then relaxed all but the semiconductor's middle in r²SCAN (PAW, 480 eV). A barrier joins r²SCAN's Fermi level to the bulk's HSE06 band edges through the electrostatic potential in that middle, with spin–orbit coupling in the valence edge. It and the interface energy are means of the cell's two interfaces. The interface energy is against the bulk semiconductor and the strained contact, whose strain energy is the learned potential's, at the chemical potentials given, which are in the middle of any range that is left free, and against the pure element for any added atoms. That with no reservoir has each cell at the potentials that favour it least, of those that the two crystals allow. A relaxation has settled once its forces are under 0.12 eV/Å and the next step promises under 0.03 eV, or once they are under 0.35 eV/Å and two steps have gained under 0.03 eV.", "check_against_measurements": {"summary": "The calculated electron barriers were compared with 84 published values, for cleanly laid metals and a few silicides on 16 semiconductors, and their difference between two semiconductors under one contact was 0.42 eV off (root mean square), or 0.38 eV without two partly finished cases. Diamond, SiC, GaN and ZnO were then set aside, as their barriers had been 0.6 to 1.2 eV off in separate checks of changing the contact, and on the other eleven it was 0.30 eV off, against 0.58 eV for predicting none, with barriers that were 0.16 eV too low on average, and nearly 0.4 eV on ZnS, ZnTe and CdTe. The difference between two contacts on one III–V crystal was worse than predicting none, and so was that between two nitrides or other such compounds on Si or Ge. On Ge, counting a later comparison, six of the seven contacts that were calculated under 0.35 eV measure 0.49 to 0.60. The ordered alloys, InAs, GaSb, AlSb, AlP, BP, BAs, BeTe, CdSe, the polar faces of CdS, compound contacts on any of these but Si and Ge, hole barriers, interface energies and the effect of changing the face are unchecked.", "properties": {"electron barrier": {"bar": "missed, with an error in a change of 0.42 eV, against a bar of 0.40 and 1.50 for predicting no change, once two partly finished cases are counted", "least_change_taken_as_resolved": "0.45 eV"}}, "failed": {"a barrier's change between two contacts on one III–V crystal": "an error in a change of 0.22 eV, against a bar of 0.40 and 0.17 for predicting no change", "a barrier's change between two nitrides or other such compounds on Si or Ge": "an error in a change of 0.36 eV, against a bar of 0.40 and 0.26 for predicting no change"}}, "notes": ["with one cell, the barrier is that of the arrangement found, and another search could give a different one", "every interface is clean and at 0 K; the search lets the outer 3 to 4 Å of each crystal mix, which for a reactive metal can take up most or all of the contact, as that may be only 11 Å thick", "the search is short and can miss the lowest arrangement, and the barriers have no image lowering or band bending", "the k-mesh is shifted to leave out the zone's centre, so states at a band's very edge aren't sampled; a negative barrier means that the Fermi level lies in the band, and its size is rough", "VASP supplied the band edges' small steps from the k-mesh to the true extrema, and the spin–orbit shift"], "caution": "Some of these results are doubtful; see the notes after them.", "electron_barrier_eV": 1.67, "hole_barrier_eV": 0.28, "hse06_band_gap_eV": 1.95, "interface_energy_J_per_m2": 0.72, "interface_energy_with_no_reservoir_J_per_m2": 1.2, "values_are": "means over the cells", "cells_without_a_result": 0, "barrier_standard_error_eV": 0.14, "barrier_standard_error_is": "from the 0.14 eV by which such a contact's cells usually scatter", "chemical_potentials_against_the_elements_eV": {"B": -0.48, "P": -0.48, "W": 0.13, "Ge": 0.13}, "cells": [{"contact_face": "(001)", "contact_strains_percent": [-3.6, -3.6], "area_angstrom2": 41.1, "formula": "B36Ge24P40W16", "electron_barrier_eV": 1.67, "hole_barrier_eV": 0.28, "interface_energy_J_per_m2": 0.72, "k_mesh": [4, 4, 1], "largest_force_eV_per_angstrom": 0.081, "relaxation_settled": true, "thickest_mixed_layer_angstrom": 0.0, "contact_atoms": 40, "contact_atoms_over_3.6_angstrom_from_the_semiconductors": 24, "structure_from_the_learned_potential": {"lattice_angstrom": [[6.409, 0.0, 0.0], [0.0, 6.409, 0.0], [1.587, 1.583, 36.494]], "species": ["Ge", "Ge", "Ge", "Ge", "Ge", "Ge", "Ge", "Ge", "W", "W", "W", "W", "P", "P", "P", "P", "B", "B", "B", "B", "P", "P", "P", "P", "B", "B", "B", "B", "P", "P", "P", "P", "B", "B", "B", "B", "P", "P", "P", "P", "B", "B", "B", "B", "P", "P", "P", "P", "B", "B", "B", "B", "P", "P", "P", "P", "B", "B", "B", "B", "P", "P", "P", "P", "B", "B", "B", "B", "P", "P", "P", "P", "B", "B", "B", "B", "P", "P", "P", "P", "B", "B", "B", "B", "P", "P", "P", "P", "W", "W", "W", "W", "Ge", "Ge", "Ge", "Ge", "Ge", "Ge", "Ge", "Ge", "W", "W", "W", "W", "Ge", "Ge", "Ge", "Ge", "Ge", "Ge", "Ge", "Ge", "W", "W", "W", "W"], "cartesian_positions_angstrom": [[4.818, 1.608, -14.802], [4.818, 4.813, -14.802], [1.614, 1.608, -14.802], [1.614, 4.813, -14.802], [0.012, 6.413, -13.296], [0.012, 3.208, -13.296], [3.216, 3.208, -13.296], [3.216, 6.413, -13.296], [4.818, 1.607, -12.095], [1.614, 1.607, -12.094], [4.818, 4.811, -12.094], [1.614, 4.811, -12.094], [1.607, 6.412, -10.232], [4.811, 6.412, -10.232], [1.607, 3.208, -10.232], [4.812, 3.208, -10.232], [3.208, 3.206, -9.084], [3.208, 6.41, -9.084], [0.004, 3.206, -9.084], [6.413, 6.411, -9.084], [3.207, 4.808, -7.947], [0.002, 1.603, -7.947], [6.412, 4.808, -7.948], [3.207, 1.604, -7.948], [4.809, 1.603, -6.805], [4.809, 4.808, -6.805], [1.604, 4.808, -6.805], [1.605, 1.603, -6.805], [1.604, 0.001, -5.672], [1.604, 3.205, -5.673], [4.808, 0.001, -5.672], [4.808, 3.205, -5.673], [3.206, 3.205, -4.535], [3.206, 0.0, -4.534], [6.411, 3.205, -4.535], [6.411, 0.0, -4.534], [3.205, 4.807, -3.399], [3.205, 1.602, -3.399], [6.409, 4.807, -3.399], [6.409, 1.602, -3.399], [4.807, 1.602, -2.266], [4.807, 4.807, -2.266], [1.602, 1.602, -2.266], [1.602, 4.807, -2.266], [4.807, 3.205, -1.133], [4.807, 0.0, -1.133], [1.602, 3.205, -1.133], [1.602, 0.0, -1.133], [0.0, 0.0, 0.0], [0.0, 3.205, 0.0], [3.205, 0.0, 0.0], [3.205, 3.205, 0.0], [0.0, 1.602, 1.133], [0.0, 4.807, 1.133], [3.205, 1.602, 1.133], [3.205, 4.807, 1.133], [1.602, 4.807, 2.266], [1.602, 1.602, 2.266], [4.807, 4.807, 2.266], [4.807, 1.602, 2.266], [1.602, 0.0, 3.399], [1.602, 3.205, 3.399], [4.807, 0.0, 3.399], [4.807, 3.205, 3.399], [3.205, 3.204, 4.536], [3.204, 0.0, 4.535], [-0.0, 3.205, 4.535], [-0.0, -0.0, 4.535], [3.204, 4.807, 5.672], [3.203, 1.602, 5.672], [-0.001, 4.806, 5.672], [-0.0, 1.602, 5.671], [1.601, 4.806, 6.805], [4.806, 1.602, 6.804], [1.601, 1.601, 6.805], [4.806, 4.806, 6.805], [1.6, 6.408, 7.948], [1.601, 3.203, 7.947], [4.804, -0.001, 7.947], [4.806, 3.203, 7.947], [3.202, -0.001, 9.084], [6.406, -0.001, 9.083], [6.407, 3.204, 9.083], [3.203, 3.204, 9.083], [3.202, 4.806, 10.232], [3.202, 1.602, 10.232], [6.407, 1.601, 10.232], [6.407, 4.806, 10.232], [1.6, 1.59, 12.097], [4.805, 1.59, 12.097], [1.6, 4.795, 12.097], [4.805, 4.795, 12.097], [3.202, 6.398, 13.298], [6.406, 6.398, 13.298], [6.406, 3.193, 13.298], [3.202, 3.193, 13.298], [1.599, 1.591, 14.806], [4.804, 4.796, 14.806], [1.599, 4.796, 14.806], [4.804, 1.591, 14.806], [6.404, 6.398, 16.18], [6.404, 3.194, 16.18], [3.2, 6.398, 16.18], [3.2, 3.194, 16.18], [1.599, 4.795, 17.523], [1.599, 1.59, 17.523], [4.803, 4.795, 17.523], [4.803, 1.59, 17.523], [6.406, 6.396, 18.975], [6.406, 3.192, 18.975], [3.201, 6.396, 18.975], [3.201, 3.192, 18.975], [4.802, 1.59, 20.317], [4.802, 4.795, 20.317], [1.597, 1.59, 20.317], [1.597, 4.795, 20.317]]}, "structure_relaxed_in_r2scan": {"lattice_angstrom": [[6.409, 0.0, 0.0], [0.0, 6.409, 0.0], [1.593, 1.59, 36.6]], "species": ["Ge", "Ge", "Ge", "Ge", "Ge", "Ge", "Ge", "Ge", "W", "W", "W", "W", "P", "P", "P", "P", "B", "B", "B", "B", "P", "P", "P", "P", "B", "B", "B", "B", "P", "P", "P", "P", "B", "B", "B", "B", "P", "P", "P", "P", "B", "B", "B", "B", "P", "P", "P", "P", "B", "B", "B", "B", "P", "P", "P", "P", "B", "B", "B", "B", "P", "P", "P", "P", "B", "B", "B", "B", "P", "P", "P", "P", "B", "B", "B", "B", "P", "P", "P", "P", "B", "B", "B", "B", "P", "P", "P", "P", "W", "W", "W", "W", "Ge", "Ge", "Ge", "Ge", "Ge", "Ge", "Ge", "Ge", "W", "W", "W", "W", "Ge", "Ge", "Ge", "Ge", "Ge", "Ge", "Ge", "Ge", "W", "W", "W", "W"], "cartesian_positions_angstrom": [[4.813, 1.604, -14.868], [4.813, 4.809, -14.868], [1.609, 1.604, -14.868], [1.609, 4.809, -14.868], [0.006, 6.411, -13.338], [0.006, 3.207, -13.338], [3.211, 3.207, -13.338], [3.211, 6.411, -13.338], [4.813, 1.604, -12.087], [1.608, 1.604, -12.087], [4.813, 4.809, -12.087], [1.608, 4.809, -12.087], [1.606, 6.411, -10.217], [4.811, 6.411, -10.217], [1.606, 3.206, -10.217], [4.811, 3.206, -10.217], [3.208, 3.205, -9.075], [3.208, 6.41, -9.074], [0.004, 3.205, -9.075], [6.413, 6.409, -9.074], [3.208, 4.807, -7.941], [0.003, 1.603, -7.941], [6.412, 4.807, -7.94], [3.208, 1.603, -7.94], [4.81, 1.603, -6.804], [4.809, 4.807, -6.804], [1.605, 4.807, -6.805], [1.605, 1.602, -6.804], [1.604, -0.0, -5.671], [1.604, 3.205, -5.672], [4.808, -0.0, -5.671], [4.808, 3.205, -5.671], [3.205, 3.205, -4.534], [3.206, 0.0, -4.534], [6.41, 3.205, -4.534], [6.41, 0.0, -4.534], [3.205, 4.807, -3.399], [3.205, 1.602, -3.399], [6.409, 4.807, -3.399], [6.409, 1.602, -3.399], [4.807, 1.602, -2.266], [4.807, 4.807, -2.266], [1.602, 1.602, -2.266], [1.602, 4.807, -2.266], [4.807, 3.205, -1.133], [4.807, 0.0, -1.133], [1.602, 3.205, -1.133], [1.602, 0.0, -1.133], [0.0, 0.0, 0.0], [0.0, 3.205, 0.0], [3.205, 0.0, 0.0], [3.205, 3.205, 0.0], [0.0, 1.602, 1.133], [0.0, 4.807, 1.133], [3.205, 1.602, 1.133], [3.205, 4.807, 1.133], [1.602, 4.807, 2.266], [1.602, 1.602, 2.266], [4.807, 4.807, 2.266], [4.807, 1.602, 2.266], [1.602, 0.0, 3.399], [1.602, 3.205, 3.399], [4.807, 0.0, 3.399], [4.807, 3.205, 3.399], [3.204, 3.204, 4.533], [3.204, -0.001, 4.533], [-0.0, 3.204, 4.533], [-0.0, -0.001, 4.533], [3.204, 4.806, 5.669], [3.204, 1.601, 5.668], [-0.001, 4.805, 5.668], [-0.001, 1.601, 5.669], [1.601, 4.805, 6.8], [4.806, 1.6, 6.801], [1.602, 1.6, 6.8], [4.806, 4.805, 6.8], [1.601, 6.407, 7.934], [1.601, 3.202, 7.935], [4.805, -0.002, 7.935], [4.806, 3.202, 7.935], [3.203, -0.003, 9.067], [6.408, -0.003, 9.067], [6.408, 3.201, 9.067], [3.203, 3.201, 9.068], [3.203, 4.803, 10.207], [3.203, 1.598, 10.207], [6.408, 1.598, 10.207], [6.408, 4.803, 10.207], [1.6, 1.596, 12.076], [4.805, 1.595, 12.076], [1.6, 4.8, 12.076], [4.805, 4.8, 12.076], [3.202, 6.402, 13.326], [6.407, 6.402, 13.326], [6.407, 3.197, 13.326], [3.202, 3.197, 13.326], [1.6, 1.594, 14.849], [4.804, 4.798, 14.849], [1.6, 4.798, 14.849], [4.804, 1.594, 14.849], [6.407, 6.4, 16.21], [6.407, 3.196, 16.21], [3.202, 6.4, 16.21], [3.202, 3.196, 16.21], [1.6, 4.798, 17.55], [1.6, 1.593, 17.55], [4.804, 4.798, 17.55], [4.804, 1.593, 17.55], [6.406, 6.399, 19.029], [6.406, 3.195, 19.029], [3.202, 6.399, 19.029], [3.202, 3.195, 19.029], [4.804, 1.593, 20.37], [4.804, 4.797, 20.37], [1.6, 1.593, 20.37], [1.6, 4.797, 20.37]]}}], "notes_on_the_results": {"notes": ["in cell 1 the two interfaces together are rich in the semiconductor's anions, as the search could choose among a face's endings and add atoms; a real contact with fewer to draw on could have another barrier", "at hole barriers under 0.37 eV the Fermi level is inside r²SCAN's own valence band, whose holes may hold the barrier up", "the search could add or remove atoms at the chemical potentials given, as if from a reservoir, and the interface energy includes what that gained; had the two crystals been their only source, with pure elements left over, the same cells would give 1.20 J/m², or less if those elements reacted in turn"]}, "run_times": ["structure search with the learned potential PET-MAD, 3 runs (112 to 148 atoms): 605 to 1,123 s each on 16 vCPUs (AMD EPYC).", "r²SCAN relaxation in our DFT code (116 atoms): 56 s on 16 vCPUs (Intel Xeon).", "r²SCAN single point in our DFT code (116 atoms): 303 s on 16 vCPUs (Intel Xeon)."]}